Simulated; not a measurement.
{"material": "amorphous Zr₀.₈La₀.₂O₁.₉ on monolayer WSe₂", "family": "amorphous insulators on monolayer channels", "design": {"channel": "WSe2", "host": "Zr", "guest": "La", "share": 0.2, "nitrogen": 0}, "what": "one cell of amorphous Zr₀.₈La₀.₂O₁.₉", "formula": "La6Zr24O57", "method": "Quenched from the melt with the learned potential PET-MAD, which also gave the vibrations, and relaxed with its cell in r²SCAN (our DFT code). The gap with vibrations is from one snapshot, so its difference from the gap at rest is noisy. A gap is at Γ. It passes over one filled level for every 20 anions, and up to as many empty ones that are spread over fewer than ten atoms. The optical permittivity is from r²SCAN in VASP.", "check_against_measurements": {"summary": "This method failed its check, against 20 barriers for holes by photoemission on MoS₂ and WS₂ of one or more layers. A change of insulator was 1.31 eV off (root mean square), where 0.5 was allowed and predicting no change gives 1.28. The values were 1.0 eV off, and the worst, one each of TiO₂ and ZnO, 2.5 eV. Three changes of channel on silica were 0.95 eV off, against 0.57. Six conduction edges by internal photoemission were from 0.4 eV too low to 1.4 eV too high. These figures are from before hydrogen was tethered to the anions in the melt. The channel's gap, which the barrier for electrons subtracts, is unchecked, as are the density, the permittivity and the bonds.", "properties": {}}, "caveats": ["By our own rule, a cell is partly crystallised if its cations' strongest Bragg peak is over half a perfect crystal's. Glassy ones have 0.15 to 0.4 of it, and some lie between.", "The hybrid's gaps of these glasses can miss those of real films by about 2 eV either way. Silica's is 9.9 eV against a measured 8.9 (Afanas'ev and Stesmans, 2000)."], "quench_ps": 13.8, "partly_crystallised": false, "density_g_cm3": 5.367, "optical_permittivity_zz": 4.352, "gap_ev": {"r2scan": 4.301, "hse06": 5.369, "dielectric_dependent_pbe0": 5.945, "dielectric_dependent_pbe0_with_vibrations": 5.61}, "cations": {"La": {"anions_around": 7.5, "median_bond_angstrom": 2.55}, "Zr": {"anions_around": 6.083, "median_bond_angstrom": 2.107}}, "largest_force_left_ev_angstrom": 0.017, "structure_from_learned_potential": {"lattice_angstrom": [[10.665, 0.0, 0.0], [0.0, 10.665, 0.0], [0.0, 0.0, 10.665]], "sites_fractional": [["O", 0.6578, 0.8817, 0.1175], ["La", 0.8279, 0.804, 0.7338], ["O", 0.6344, 0.0283, 0.5103], ["O", 0.9957, 0.2722, 0.5978], ["Zr", 0.6481, 0.5405, 0.6448], ["O", 0.9193, 0.6531, 0.3058], ["O", 0.0082, 0.5044, 0.5627], ["O", 0.2761, 0.6235, 0.9256], ["Zr", 0.8239, 0.2198, 0.1738], ["O", 0.5237, 0.3404, 0.3254], ["Zr", 0.4019, 0.3924, 0.6639], ["Zr", 0.1663, 0.68, 0.7827], ["O", 0.4451, 0.1895, 0.6065], ["O", 0.0869, 0.6975, 0.1343], ["Zr", 0.4692, 0.6967, 0.8883], ["Zr", 0.0544, 0.6392, 0.4453], ["O", 0.1453, 0.0184, 0.4478], ["La", 0.8789, 0.8153, 0.138], ["O", 0.0218, 0.5596, 0.8111], ["O", 0.9553, 0.3632, 0.0504], ["O", 0.7614, 0.5975, 0.7876], ["O", 0.1605, 0.3677, 0.8774], ["La", 0.6023, 0.2686, 0.882], ["O", 0.5963, 0.3516, 0.6368], ["O", 0.7812, 0.2173, 0.5254], ["Zr", 0.5929, 0.2173, 0.4789], ["Zr", 0.3505, 0.689, 0.5359], ["O", 0.7054, 0.1221, 0.2979], ["O", 0.7486, 0.8642, 0.3588], ["O", 0.9184, 0.0023, 0.6025], ["O", 0.9863, 0.1203, 0.109], ["Zr", 0.2781, 0.1484, 0.5051], ["Zr", 0.8648, 0.1666, 0.7097], ["O", 0.6005, 0.8272, 0.8333], ["Zr", 0.7597, 0.6831, 0.4142], ["O", 0.6922, 0.4275, 0.0137], ["O", 0.8271, 0.3294, 0.8049], ["Zr", 0.8483, 0.4894, 0.9148], ["O", 0.9231, 0.7495, 0.5311], ["O", 0.2584, 0.0241, 0.6596], ["O", 0.4685, 0.542, 0.5471], ["O", 0.3857, 0.8358, 0.0041], ["O", 0.6328, 0.6228, 0.2803], ["Zr", 0.1027, 0.9308, 0.6189], ["O", 0.5091, 0.5375, 0.7898], ["O", 0.9596, 0.9505, 0.3004], ["O", 0.3647, 0.7592, 0.7315], ["O", 0.2245, 0.9493, 0.1711], ["Zr", 0.3462, 0.018, 0.0201], ["O", 0.2396, 0.3141, 0.5885], ["Zr", 0.0969, 0.4019, 0.696], ["Zr", 0.39, 0.2335, 0.2305], ["O", 0.7092, 0.0798, 0.7741], ["O", 0.4615, 0.0776, 0.1481], ["O", 0.0626, 0.8392, 0.7843], ["O", 0.4602, 0.3438, 0.0887], ["O", 0.4306, 0.8419, 0.4776], ["O", 0.8348, 0.8943, 0.9338], ["La", 0.4935, 0.961, 0.6747], ["Zr", 0.9076, 0.3637, 0.449], ["O", 0.2463, 0.5325, 0.6758], ["O", 0.7771, 0.3824, 0.2564], ["Zr", 0.0192, 0.5217, 0.163], ["Zr", 0.6675, 0.9724, 0.9594], ["La", 0.2868, 0.7097, 0.1638], ["Zr", 0.0733, 0.2273, 0.9718], ["O", 0.2412, 0.6486, 0.3812], ["Zr", 0.3247, 0.4411, 0.9841], ["O", 0.165, 0.7513, 0.5831], ["O", 0.467, 0.5815, 0.0589], ["O", 0.3951, 0.3294, 0.8384], ["Zr", 0.103, 0.0664, 0.2583], ["O", 0.4339, 0.1208, 0.3865], ["Zr", 0.6055, 0.466, 0.1826], ["O", 0.6671, 0.7195, 0.5803], ["O", 0.2066, 0.469, 0.1264], ["O", 0.2229, 0.215, 0.3202], ["O", 0.2418, 0.1822, 0.0524], ["La", 0.5505, 0.9357, 0.3066], ["Zr", 0.8308, 0.0342, 0.4211], ["O", 0.036, 0.4523, 0.3368], ["O", 0.0184, 0.1383, 0.8209], ["O", 0.7684, 0.4964, 0.497], ["O", 0.4829, 0.0569, 0.8921], ["O", 0.7171, 0.1493, 0.0333], ["O", 0.9399, 0.192, 0.3401], ["O", 0.8754, 0.6048, 0.0577]]}, "structure_after_r2scan": {"lattice_angstrom": [[10.752, 0.055, 0.053], [0.055, 10.616, -0.103], [0.053, -0.103, 10.667]], "sites_fractional": [["O", 0.659, 0.8816, 0.1163], ["La", 0.8293, 0.8009, 0.733], ["O", 0.637, 0.0258, 0.5098], ["O", 0.9971, 0.2715, 0.6037], ["Zr", 0.646, 0.5432, 0.6415], ["O", 0.9198, 0.6524, 0.3025], ["O", 0.0135, 0.5017, 0.5619], ["O", 0.2742, 0.6226, 0.9251], ["Zr", 0.8241, 0.2163, 0.1754], ["O", 0.5267, 0.339, 0.3283], ["Zr", 0.4043, 0.3938, 0.6627], ["Zr", 0.1653, 0.6816, 0.7842], ["O", 0.4491, 0.1895, 0.6082], ["O", 0.0829, 0.6985, 0.1312], ["Zr", 0.4656, 0.697, 0.8888], ["Zr", 0.0529, 0.6369, 0.4445], ["O", 0.1465, 0.0203, 0.4528], ["La", 0.8805, 0.8178, 0.136], ["O", 0.0227, 0.5608, 0.8098], ["O", 0.9528, 0.3631, 0.0457], ["O", 0.7635, 0.5951, 0.7817], ["O", 0.1596, 0.3645, 0.8764], ["La", 0.6013, 0.2684, 0.8817], ["O", 0.5972, 0.3531, 0.6336], ["O", 0.7834, 0.2148, 0.5296], ["Zr", 0.5964, 0.2163, 0.479], ["Zr", 0.3471, 0.6898, 0.5351], ["O", 0.7087, 0.1207, 0.3003], ["O", 0.752, 0.8623, 0.3551], ["O", 0.9203, 0.999, 0.6012], ["O", 0.9908, 0.121, 0.1113], ["Zr", 0.2837, 0.1455, 0.5072], ["Zr", 0.8648, 0.1641, 0.7112], ["O", 0.5994, 0.8247, 0.8345], ["Zr", 0.7604, 0.6814, 0.4116], ["O", 0.6853, 0.4369, 0.007], ["O", 0.8204, 0.3248, 0.8077], ["Zr", 0.8438, 0.489, 0.9132], ["O", 0.918, 0.7426, 0.5295], ["O", 0.2644, 0.0245, 0.6618], ["O", 0.4664, 0.5431, 0.5455], ["O", 0.3852, 0.8373, 0.0058], ["O", 0.6304, 0.6251, 0.2808], ["Zr", 0.1064, 0.9367, 0.6269], ["O", 0.5109, 0.5405, 0.7853], ["O", 0.9636, 0.9498, 0.3025], ["O", 0.3622, 0.7596, 0.7315], ["O", 0.2253, 0.9538, 0.172], ["Zr", 0.3476, 0.0213, 0.0212], ["O", 0.243, 0.3122, 0.5895], ["Zr", 0.1016, 0.4025, 0.697], ["Zr", 0.3928, 0.2355, 0.2355], ["O", 0.7106, 0.0751, 0.7741], ["O", 0.4623, 0.0787, 0.1491], ["O", 0.0632, 0.8423, 0.7877], ["O", 0.4576, 0.3467, 0.0932], ["O", 0.4298, 0.8397, 0.4756], ["O", 0.8335, 0.8942, 0.9331], ["La", 0.4977, 0.9588, 0.6745], ["Zr", 0.9118, 0.3609, 0.4559], ["O", 0.2467, 0.5335, 0.6742], ["O", 0.771, 0.3832, 0.2441], ["Zr", 0.0139, 0.5223, 0.1614], ["Zr", 0.6663, 0.9714, 0.9594], ["La", 0.28, 0.7152, 0.1633], ["Zr", 0.0734, 0.225, 0.9704], ["O", 0.2382, 0.6496, 0.38], ["Zr", 0.3217, 0.4411, 0.9879], ["O", 0.1609, 0.7536, 0.5843], ["O", 0.46, 0.584, 0.0583], ["O", 0.3964, 0.336, 0.8374], ["Zr", 0.1033, 0.069, 0.2642], ["O", 0.438, 0.1201, 0.3874], ["Zr", 0.6035, 0.4674, 0.1815], ["O", 0.6662, 0.721, 0.5778], ["O", 0.1997, 0.4694, 0.1261], ["O", 0.2267, 0.2139, 0.3248], ["O", 0.2432, 0.1855, 0.0476], ["La", 0.5529, 0.9326, 0.3066], ["Zr", 0.8323, 0.0309, 0.423], ["O", 0.0288, 0.4496, 0.3341], ["O", 0.0186, 0.1329, 0.8193], ["O", 0.7711, 0.495, 0.494], ["O", 0.4852, 0.058, 0.894], ["O", 0.717, 0.1504, 0.0351], ["O", 0.9399, 0.1923, 0.3429], ["O", 0.8734, 0.6067, 0.0554]]}, "run_times": ["r²SCAN and HSE06 on the channel in our DFT code, 2 runs (3 to 12 atoms): 24 to 45 s each on 16 vCPUs (AMD EPYC, Intel Xeon).", "melt, quench and vibrations of the glass with PET-MAD, 6 runs (87 atoms): 1,608 to 2,473 s each on 4 vCPUs (AMD EPYC).", "r²SCAN relaxation of the glass in our DFT code, 6 runs (87 atoms): 138 to 310 s each on 16 vCPUs (AMD EPYC, Intel Xeon).", "levels of the glass in our DFT code, once with HSE06 and twice with dielectric-dependent PBE0, 6 runs (87 atoms): 218 to 367 s each on 16 vCPUs (AMD EPYC, Intel Xeon).", "melt and quench of the film with PET-MAD, 16 runs (128 atoms): 1,091 to 3,009 s each on 4 vCPUs (AMD EPYC, Intel Xeon).", "relaxation of the sheet on the film with PET-MAD and D3, 16 runs (164 atoms): 235 to 775 s each on 4 vCPUs (AMD EPYC, Intel Xeon).", "r²SCAN+rVV10 relaxation of the stack in our DFT code, 16 runs (164 atoms): 88 to 210 s each on 16 vCPUs (AMD EPYC, Intel Xeon)."]}